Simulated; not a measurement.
{"formula": "Bi2O3", "space_group": "P2_1/c", "property": "vacancy", "of": {"defect": "O vacancy", "site": ["O", "4e", 0.232, 0.5288, 0.9911], "charge": 0}, "method": {"name": "r²SCAN supercell, relaxed in a fixed cell", "program": "dft", "known_error": "In 25 pure metals the vacancy's energy was 0.3 eV from the measured one on average and up to 1.1 eV off, and O's in twelve oxides 0.8 eV and up to 1.9; no alloy or metallic compound was checked, and of magnetic compounds only two oxides, whose O vacancies were 0.3 and 0.9 eV too high."}, "notes": ["It is in a supercell of 60 atoms that repeats every 10.1 Å.", "In the compound the chemical potential of O is at most its element's, and wherever it is lower, the vacancy costs less by as much.", "Only the neutral defect was calculated, though in a crystal with a gap a charged one may cost less.", "An element's sites are numbered in the order in which the structure lists them.", "The values leave out spin–orbit coupling.", "The remaining notes are on the crystal's structure and ground state.", "With spin–orbit coupling a gap in r²SCAN is usually too narrow, so it needn't be nearer the real one than the gap without."], "structure": {"cell": {"a": 5.87, "b": 8.222, "c": 7.514, "beta": 112.94}, "sites": [["Bi", "4e", 0.0239, 0.1821, 0.3623], ["Bi", "4e", 0.4589, 0.5419, 0.723], ["O", "4e", 0.232, 0.5288, 0.9911], ["O", "4e", 0.2652, 0.5478, 0.3731], ["O", "4e", 0.277, 0.1963, 0.2084]], "relaxed_in": "r²SCAN", "starting_structure": "a measured one from the Crystallography Open Database"}, "values": {"formation_energy_with_its_atom_put_in_its_element_eV": 3.36, "the_same_with_no_atom_moved_eV": 3.64, "element_as": "O₂ molecules", "change_of_net_moment_muB": 0.0}, "ground_state": {"method": "r²SCAN", "program": "dft", "energy_above_hull_meV_per_atom": 0, "magnetic_order": "none"}, "notes_on_the_results": {"notes": ["Of the sites that DFT relaxed, the cheapest is O1.", "Relaxing moves the nearest atoms: 3 Bi by between 0.21 Å inwards and 0.14 Å outwards.", "The crystal's gap in r²SCAN is 2.76 eV, and the vacancy leaves 2.0 electrons in it, about 0.9 eV above the valence band.", "A learned potential (PET-OMat) gave DFT its first guesses, and found no other low minimum by pushing the atoms around this vacancy. Also relaxed: O2, 0.11 eV higher (its largest move is Bi's 0.24 Å and its highest filled level lies about 1.0 eV above the valence band); O3, 0.15 eV higher (its largest move is Bi's 0.24 Å and its highest filled level lies about 1.2 eV above the valence band).", "The remaining notes are on the crystal's structure and ground state.", "Without spin–orbit coupling, a wide gap in r²SCAN of an oxide of Bi is typically within about 10% of the measured edge of absorption."]}, "run_times": {"this_property": ["The learned potential PET-OMat, relaxations of a supercell with a vacancy (59 atoms, 3 defect positions): 55 s on 16 vCPUs (Intel Xeon).", "r²SCAN relaxation in a fixed cell, 5 runs (8 k-points): from 2.1 min (59 atoms, 8 steps) to 5.6 min (59 atoms, 13 steps) on 16 vCPUs, summing to 15 min.", "r²SCAN single point, 14 runs (59 atoms): from 16 s (8 k-points) to 2.5 min (8 k-points, spin-polarised) on 16 vCPUs, summing to 14 min.", "r²SCAN single point, 2 runs (20 atoms): 6 s (24 k-points) and 14 s (81 k-points) on 4 vCPUs (AMD EPYC).", "Together these used 8.2 vCPU-hours.", "Its runs, timed or not, include those on the perfect crystal, but not any shared ones behind its element's energy."]}}